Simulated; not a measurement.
{"formula": "YBi2SbO8", "space_group": "Cmmm", "property": "relaxed structure and formation energy", "method": {"name": "r²SCAN", "program": "dft", "known_error": "On oxides and halides in our tests, it missed measured formation enthalpies by 0.07 eV per atom and volumes by 1% on average. Its competing phases and elements may have used any of our builds. Put on one zero, their energies agreed within 0.13 meV per atom in nine of ten, but about one magnetic run in fifty ended in another state."}, "notes": ["A learned potential took the relaxation's first steps, and DFT finished it. No distortion of lower symmetry was looked for, except any that an order of spins or orbitals brings, so the crystal may be unstable against one.", "The values with spin–orbit coupling rest on a further run, with no atom moved. All the others leave it out. In our tests on four compounds of Pb, formation energies lay 0.12 eV per atom below measured enthalpies on average without the coupling, and 0.03 below with it.", "The hull is built from a list of measured and predicted phases of these elements, in the same method. Most of those were relaxed by a learned potential and then loosely by DFT, which in a few left the potential's cell as it was.", "In our tests the cohesive energies of 22 transition metals missed by 0.4 eV per atom on average, and a compound carries its elements' errors in proportion.", "Without spin–orbit coupling, which lowers free atoms of Tl, Pb, Bi and Po, the cohesive energy is too high.", "The states at the Fermi level are averaged over about 0.1 eV.", "A label such as O1 counts that element's sites, in the structure's order.", "Our list of phases has no other structure of this formula, so none was compared."], "caution": "Some of these results are doubtful; see the notes after them.", "structure": {"cell": {"a": 7.032, "b": 7.067, "c": 6.885}, "sites": [["Y", "2a", 0, 0, 0], ["Bi", "4l", 0, 0.5, 0.2548], ["Sb", "2d", 0, 0, 0.5], ["O", "4i", 0, 0.3158, 0], ["O", "4j", 0, 0.2859, 0.5], ["O", "8o", 0.1836, 0, 0.2779]], "relaxed_in": "r²SCAN", "before_relaxation": {"source": "a calculated one from the Alexandria database", "space_group": "Cmmm", "cell": {"a": 7.123, "b": 7.172, "c": 6.951}, "sites": [["Y", "2a", 0, 0, 0], ["Bi", "4l", 0, 0.5, 0.2544], ["Sb", "2d", 0, 0, 0.5], ["O", "4i", 0, 0.314, 0], ["O", "4j", 0, 0.2857, 0.5], ["O", "8o", 0.1828, 0, 0.2765]]}}, "values": {"formation_energy_eV_per_atom": -1.762, "energy_above_hull_meV_per_atom": 103, "cohesive_energy_eV_per_atom": 4.59, "band_gap_eV": 0.0, "states_at_fermi_level_per_eV_per_atom": 0.16, "unenhanced_sommerfeld_coefficient_mJ_per_K2_per_mol_of_atoms": 0.37, "density_g_per_cm3": 7.34, "volume_Å3_per_atom": 14.26, "magnetic_order": "none", "formation_energy_with_spin_orbit_eV_per_atom": -1.674, "band_gap_with_spin_orbit_eV": 0.0, "states_at_fermi_level_with_spin_orbit_per_eV_per_atom": 0.16, "dimensions_of_bonding": 3, "is_polar": false, "nearest_neighbours_Å": {"Sb–O": 2.0, "Bi–O": 2.18, "Y–O": 2.23}, "neighbours": {"Y": "6 O (2 at 2.23 and 4 at 2.31 Å) [YO₆ octahedron, angles 68 to 112°]", "Bi": "6 O (2 at 2.18, 2 at 2.23 and 2 at 2.27 Å) [BiO₆ octahedron, angles 73 to 102°]", "Sb": "6 O (4 at 2.00 and 2 at 2.02 Å) [SbO₆ octahedron, angles 80 to 100°]", "O1": "2 Bi at 2.18 Å and 1 Y at 2.23 Å", "O2": "1 Sb at 2.02 Å and 2 Bi at 2.27 Å", "O3": "1 Sb at 2.00 Å, 1 Bi at 2.23 Å and 1 Y at 2.31 Å"}, "shortest_distances_of_other_pairs_Å": {"Bi–Bi": 3.38, "Y–Sb": 3.44, "Bi–Sb": 3.9, "Y–Bi": 3.93}, "lowest_mixture_of_other_formulas": [{"formula": "BiO2", "space_group": "C2/c", "share_of_atoms": 0.333, "formation_energy_eV_per_atom": -1.1, "structure_is_from": "the Materials Project"}, {"formula": "BiSbO4", "space_group": "C2/c", "share_of_atoms": 0.333, "formation_energy_eV_per_atom": -1.516, "structure_is_from": "the Materials Project"}, {"formula": "Y3SbO7", "space_group": "Cmcm", "share_of_atoms": 0.306, "formation_energy_eV_per_atom": -3.247, "structure_is_from": "the Materials Project"}, {"formula": "O2", "space_group": "C2/m", "share_of_atoms": 0.028, "formation_energy_eV_per_atom": -0.028, "structure_is_from": "the Materials Project"}], "energy_above_that_mixture_meV_per_atom": 103}, "notes_on_the_results": {"notes": ["Through its 6 O, Y shares edges with 2 Sb, and corners with 8 Bi. Through its 6 O, Bi shares edges with 2 Bi, and corners with 4 Y and 4 Sb. Through its 6 O, Sb shares edges with 2 Y, and corners with 8 Bi.", "The formation energy is relative to hcp Y (ferromagnetic in r²SCAN, unlike the real metal; the moments lower that metal by about 40 meV per Y atom), rhombohedral Bi, rhombohedral Sb and O₂ molecules.", "No lower state came from starting with parallel spins.", "By the formula's charges, its Bi has a partly filled s shell, so in the real crystal those ions may split into two valences and open a gap. In our tests BaBiO₃, SrBiO₃ and BiO₂ were metals with one Bi site, but had gaps in lower forms with two."]}, "run_times": {"relaxation_and_ground_state": ["The learned potential PET-MAD, first guess at the structure, which DFT may not use (12 atoms): 11 s on 4 vCPUs (Intel Xeon).", "r²SCAN single point, 5 runs (12 atoms): from 9 s (96 k-points, light settings) to 23 s (500 k-points) on 4 vCPUs (AMD EPYC), summing to 70 s.", "r²SCAN relaxation (12 atoms, 216 k-points, 5 steps): 9 s on 16 vCPUs (AMD EPYC).", "r²SCAN single point with band energies (12 atoms, 256 k-points, bands at 215 k-points): 11 s on 16 vCPUs (AMD EPYC).", "r²SCAN single point with density of states (12 atoms, 108 k-points, 864-point k-mesh for the density of states): 9 s on 16 vCPUs (AMD EPYC).", "r²SCAN+SOC single point with density of states (12 atoms, 108 k-points, 864-point k-mesh for the density of states): 28 s on 16 vCPUs (AMD EPYC).", "Together these used 21 vCPU-minutes."]}}